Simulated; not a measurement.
{"formula": "Sr6Cr2RuO12", "space_group": "P-1", "property": "magnetic ground state among collinear orders", "method": {"name": "r²SCAN+U (U = 1 eV on Cr)", "program": "dft", "known_error": "On oxides and halides with a U in our tests, it told rightly whether a magnet has a net moment or is an antiferromagnet in 158 of 184, missed measured ordered moments by 0.3 μB on average, and gave an order to 10 of 11 that really have none. Its competing phases and elements may have used one too. Put on one zero, their energies agreed within 0.13 meV per atom in nine of ten, but about one magnetic run in fifty ended in another state."}, "notes": ["The moments are spins alone, and a site's is that within a sphere whose radius is about 0.4 of its atom's shortest bond. That holds only a third to three quarters of a 4d or 5d ion's spin.", "A label such as O1 counts that element's sites, in the structure's order.", "With a U, an order of the d orbitals can distort a crystal far more than it really does."], "caution": "Some of these results are doubtful; see the notes after them.", "structure": {"cell": {"a": 5.44, "b": 6.847, "c": 8.564, "alpha": 112.11, "beta": 107.66, "gamma": 90.34}, "sites": [["Sr", "2i", 0.1168, 0.7134, 0.2432], ["Sr", "2i", 0.2139, 0.2904, 0.4359], ["Sr", "2i", 0.4521, 0.7078, 0.9033], ["Cr", "2i", 0.3363, 0.9993, 0.6634], ["Ru", "1a", 0, 0, 0], ["O", "1b", 0, 0, 0.5], ["O", "1f", 0.5, 0, 0.5], ["O", "2i", 0.0522, 0.3176, 0.1057], ["O", "2i", 0.1731, 0.0003, 0.8347], ["O", "2i", 0.28, 0.6843, 0.5631], ["O", "2i", 0.328, 0.0004, 0.1685], ["O", "2i", 0.3859, 0.316, 0.7736]], "relaxed_in": "r²SCAN+U (U = 1 eV on Cr)", "starting_structure": "a guess, made by putting other elements into another crystal's structure, and relaxing or resizing it with learned potentials"}, "values": {"magnetic_order": "ferrimagnetic", "kind_of_order_is_decided_in_this_method": false, "net_moment_μB_per_formula_unit": 2.0, "magnetisation_T": 0.084, "site_moments_μB": {"Cr": 1.97, "Ru": -1.44, "O1": 0.05, "O2": -0.08, "O3": -0.09, "O4": -0.14, "O6": -0.12}, "list_of_orders": [{"order": "the ground state's order (spins opposed in none of the Cr–Cr pairs at 3.73 Å, none at 3.86 Å, all of the Cr–Ru pairs at 3.88 Å, all at 3.92 Å and none of the Cr–Cr pairs at 6.81 Å)", "energy_meV_per_magnetic_atom": -88}, {"order": "spins opposed in none of the Cr–Cr pairs at 3.73 Å, none at 3.86 Å, all of the Cr–Ru pairs at 3.88 Å, all at 3.92 Å and all of the Cr–Cr pairs at 6.81 Å", "energy_meV_per_magnetic_atom": -88}, {"order": "spins opposed in none of the Cr–Cr pairs at 3.73 Å, all at 3.86 Å, none of the Cr–Ru pairs at 3.88 Å, all at 3.92 Å and none of the Cr–Cr pairs at 6.81 Å", "energy_meV_per_magnetic_atom": -71}, {"order": "spins opposed in all of the Cr–Cr pairs at 3.73 Å, all at 3.86 Å, all of the Cr–Ru pairs at 3.88 Å, all at 3.92 Å and none of the Cr–Cr pairs at 6.81 Å", "energy_meV_per_magnetic_atom": -56}, {"order": "parallel spins", "energy_meV_per_magnetic_atom": 0}]}, "ground_state": {"method": "r²SCAN+U", "program": "dft", "energy_above_hull_meV_per_atom": 6}, "notes_on_the_results": {"notes": ["By their coarse meshes of k-points, the list's energies can be several meV off.", "The crystal's relaxation began in space group C2/m with 21 atoms in the primitive cell, and didn't keep that symmetry.", "The magnetic order is undecided, since the lowest states are too close to rank with confidence. One of them has opposed spins and no net moment, and the values are for another. Spins are parallel out to 3.75 Å, and opposed in all of the Cr–Ru pairs at 3.85 Å and in all at 3.88 Å. The pairs that O bridges at over 140° are Cr–O–Cr at 3.75 Å (180°) and 3.88 Å (180°), all parallel; and Cr–O–Ru at 3.85 Å (178°) and 3.88 Å (179°), all opposed.", "This is the lowest state found from 24 collinear starts. The list's distances and energies, per Cr or Ru atom, are from rougher runs with fewer k-points, on the structure relaxed from parallel spins. With the two compared states relaxed and with the full k-points, this state lies 99 meV per Cr or Ru atom below parallel spins. The list leaves out further states, from −71 up.", "The electrons with a U may settle in several states, and this is the lowest that a search found in this cell. The orbitals with a U have less symmetry than the starting structure, and the atoms were free to follow.", "The crystal has moments on Ru, which has no U, and in our tests on such compounds so narrow a gap in r²SCAN+U was typically a seventh of HSE06's.", "The ground state leaves out spin–orbit coupling, which is strong on Ru, and can change or remove the moments, and with them the order and any gap."]}}